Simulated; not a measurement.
{"material": "amorphous SiO₂/largely crystalline HfO₂ with an oxide layer of 75% B and 25% Tm", "family": "dipole layers between amorphous silica and largely crystalline hafnia", "design": {"dopant": "Tm", "codopant": "B", "share": 75}, "added_cations_1e14_per_cm2": {"B": 5.44, "Tm": 1.81}, "method": "Learned potentials made this structure. NEP89 quenched the two films, and PET-MAD relaxed them, and then, with every mass set to 25 u, melted the middle of the stack at 5000 K, held it at 3200 K for 4.5 ps, cooled it to 1400 K in 9 ps and then to 100 K, and relaxed it. r²SCAN in our DFT code at 500 eV (PAW, Γ point, dipole correction) then relaxed it for up to 12 steps, towards 0.12 eV/Å. Atoms tagged 0 stayed where the potentials put them, and those tagged 2 moved as one body. The undoped stacks' and crystalline oxides' values were calculated beforehand in our DFT code, with the same PAW files. A threshold shift is the vacuum step of a blank, which is the same stack with a layer of HfO₂, less this stack's. The learned potential is poor for open 4f shells, so it melted Lu in place of Tm, and only the DFT relaxation tells the two apart. There Tm is trivalent, with its 4f electrons held in the core, so their levels are left out of the gap.", "check_against_measurements": "This method missed its check: for six elements, differences between mean shifts were 0.32 V off, where 0.25 was allowed and predicting no change gives 0.44. That supports a large change's direction, and not its size. The other quantities are unchecked. No measured shift was compared for B. No measured shift was compared for Tm.", "limits": "There is no silicon channel, gate metal or fixed charge, and the layer was put at the interface by hand. The potentials have no explicit long-range electrostatics. PET-MAD's energies favour large dipoles more than r²SCAN's do, so it probably exaggerates differences between layers. The slab's free faces can set its gap. The melt's height is fixed by an assumed volume for each oxide, which the added thickness mostly repeats.", "note": "This is one small glass. Its step scatters from glass to glass by 0.6 to 1.2 V, depending on the layer, so only the mean of many is a prediction. A state's shares are as our DFT code divides it among the atoms, and another division would give other shares.", "caution": "Some of these results are doubtful; see the notes after them.", "zero_of_the_shifts": "The blank only adds HfO₂ to HfO₂, which should shift nothing, yet its vacuum step lies 0.26 ± 0.05 V from that of the stack with no layer, for an unknown cause. So the zero of these shifts is unsure by about that much, and those from the blank were mostly more negative than the measured ones. This layer's mean shift is negative from the blank and positive from the stack with no layer, so the calculation doesn't show which way it moves a threshold.", "threshold_shift_of_all_cells_V": {"mean": -0.228, "standard_error": 0.086, "cells": 127, "mean_from_the_stack_with_no_layer": 0.036}, "r2SCAN": {"vacuum_step_hafnia_less_silica_eV": -2.355, "slab_gap_eV": 3.521, "highest_filled_state_shares": {"Si": 0.04, "O": 0.95, "Hf": 0.0, "Tm": 0.0, "B": 0.01}, "lowest_empty_state_shares": {"Si": 0.0, "O": 0.36, "Hf": 0.63, "Tm": 0.0, "B": 0.01}, "threshold_shift_V": 0.815, "largest_force_left_eV_per_angstrom": 0.105, "dopants": {"B": {"effective_coordination_number": 2.93, "oxygen_bond_angstrom": 1.372, "share_of_its_oxygens_on_Si": 0.12, "share_of_its_oxygens_on_Hf": 0.76}, "Tm": {"effective_coordination_number": 6.44, "oxygen_bond_angstrom": 2.271, "share_of_its_oxygens_on_Si": 0.14, "share_of_its_oxygens_on_Hf": 0.79}}, "Si_O_Si_bridges": 44, "oxygens_on_one_Si": 8, "O_O_bonds": 0}, "structure_from_the_learned_potentials": {"cell_angstrom": [10.5, 10.5, 29.0], "elements": "Si O Si O O O O Si Si Si O Si Si O O O O O Si O O O Si Si O O Si O O Si Si O Si O O O O O Si O O Si O O O O O Si Si O O O O Si Si O O O O O O Si Si O O O O Si O Si O O O Hf Hf O Hf Hf O Hf Hf O O O O O O O O O Hf Hf Hf O O O O O O O Hf Hf Hf Hf O O O O Hf O O O Hf O O Hf O O O O O Hf O O O O O Hf O O O O Hf O Hf Hf Hf Hf O O O O O Hf Tm O B O B O B O O B O O O B O Tm B O O O", "tags": "11111001000011011001110101010110000100111000010100101100000111001011101122211121121121111122211112121112121211111212221211212212111211111211122111111111111111111111", "positions_angstrom": [[6.379, 7.02, 9.629], [9.888, 7.076, 17.583], [2.116, 5.597, 11.879], [3.002, 2.714, 14.514], [7.215, 0.474, 9.818], [4.228, 0.771, 6.057], [3.615, 0.023, 8.411], [0.455, 6.91, 10.074], [8.544, 1.323, 6.172], [1.654, 8.799, 6.677], [7.317, 7.693, 6.154], [6.32, 3.353, 6.209], [7.369, 5.398, 12.147], [7.687, 3.486, 9.626], [10.498, 6.438, 8.598], [6.975, 6.42, 10.981], [9.957, 7.934, 10.8], [3.289, 8.769, 6.508], [4.272, 9.977, 7.026], [6.472, 8.604, 9.824], [1.823, 2.668, 11.846], [7.496, 6.153, 13.555], [1.027, 1.058, 5.888], [6.129, 3.149, 9.256], [3.034, 5.487, 8.074], [5.511, 2.357, 10.562], [7.544, 6.204, 6.796], [1.923, 7.639, 10.068], [8.376, 9.32, 8.037], [6.156, 2.67, 12.053], [8.618, 3.222, 10.948], [3.107, 3.1, 7.183], [0.102, 6.146, 7.018], [7.594, 2.522, 5.624], [7.888, 10.376, 5.757], [10.055, 2.622, 10.569], [9.104, 5.886, 6.489], [1.35, 9.315, 8.218], [1.844, 3.115, 13.407], [9.739, 10.4, 9.974], [0.708, 5.629, 11.058], [2.081, 4.222, 7.718], [1.308, 1.248, 7.494], [0.946, 4.78, 6.711], [2.177, 1.953, 5.11], [0.672, 2.434, 14.337], [8.712, 1.345, 7.817], [6.806, 9.784, 10.87], [7.343, 9.203, 6.757], [6.665, 4.953, 6.216], [7.748, 2.238, 11.929], [1.139, 9.95, 5.63], [5.648, 10.122, 11.914], [3.988, 5.471, 9.412], [8.544, 0.18, 8.941], [5.803, 9.532, 7.149], [6.145, 2.661, 7.687], [0.892, 7.412, 6.368], [7.179, 6.339, 8.375], [8.746, 4.633, 11.744], [1.525, 3.581, 9.152], [1.161, 2.519, 10.349], [2.012, 0.276, 8.605], [4.918, 3.121, 5.372], [3.262, 5.11, 10.828], [10.025, 1.533, 5.528], [1.708, 1.038, 9.974], [9.653, 9.456, 11.326], [5.183, 4.442, 9.162], [3.613, 2.255, 5.883], [4.759, 6.88, 9.504], [8.089, 9.403, 11.772], [2.006, 9.64, 22.041], [9.012, 7.969, 23.172], [0.272, 5.532, 21.563], [0.277, 1.093, 16.809], [8.964, 2.575, 20.863], [4.292, 9.218, 12.965], [9.021, 4.543, 22.069], [4.095, 4.86, 18.129], [5.35, 8.136, 19.567], [7.262, 6.724, 23.299], [1.754, 7.199, 15.864], [7.206, 1.147, 20.784], [5.51, 1.577, 22.746], [1.996, 1.625, 18.878], [3.539, 9.106, 19.826], [9.256, 9.049, 15.353], [1.963, 4.739, 13.243], [5.289, 9.612, 18.177], [3.753, 0.241, 22.579], [7.254, 0.241, 22.59], [5.509, 7.977, 23.165], [0.268, 8.987, 20.027], [3.734, 3.824, 20.119], [0.838, 3.974, 16.948], [1.593, 9.234, 17.94], [3.764, 9.163, 23.882], [7.286, 7.771, 16.009], [9.012, 1.573, 22.762], [0.142, 0.459, 18.728], [1.743, 2.377, 16.332], [0.405, 8.543, 16.469], [3.772, 5.536, 21.562], [3.989, 6.462, 19.57], [2.011, 1.577, 22.744], [8.461, 4.696, 18.111], [2.001, 7.07, 21.365], [4.979, 2.833, 15.197], [3.694, 1.24, 20.774], [9.001, 1.619, 19.029], [3.104, 0.622, 16.607], [1.997, 2.579, 20.837], [5.522, 4.549, 22.059], [9.256, 9.574, 18.08], [0.251, 0.239, 22.589], [5.503, 7.069, 21.359], [3.762, 6.722, 23.302], [6.169, 4.304, 12.208], [0.258, 9.159, 23.89], [1.492, 9.897, 15.235], [6.152, 6.525, 14.904], [7.252, 9.162, 23.89], [0.235, 6.39, 19.754], [2.021, 4.547, 22.06], [0.262, 6.718, 23.308], [7.252, 3.657, 20.484], [7.277, 5.533, 21.561], [0.242, 3.8, 20.133], [7.262, 8.874, 19.682], [5.386, 1.651, 18.976], [5.511, 9.642, 22.03], [3.806, 0.452, 18.656], [3.639, 3.293, 16.964], [10.4, 5.124, 18.181], [9.108, 7.974, 19.395], [5.555, 2.55, 20.865], [2.008, 7.972, 23.17], [7.31, 10.111, 16.281], [5.409, 2.142, 13.36], [0.311, 1.264, 20.795], [9.015, 7.066, 21.364], [9.006, 9.636, 22.044], [1.907, 7.866, 19.461], [7.201, 0.296, 18.526], [2.502, 7.133, 12.321], [7.293, 5.206, 18.576], [2.02, 6.176, 17.992], [7.967, 8.94, 15.868], [10.498, 10.041, 12.528], [2.466, 8.042, 11.257], [6.325, 1.69, 16.147], [5.017, 7.62, 13.802], [2.778, 10.351, 15.467], [3.737, 10.248, 14.524], [3.915, 6.314, 16.645], [3.012, 9.236, 11.47], [7.299, 0.877, 15.608], [7.348, 6.263, 19.512], [10.113, 0.501, 14.333], [2.573, 6.587, 16.733], [6.041, 4.846, 18.143], [5.619, 4.637, 15.21], [8.186, 1.162, 14.684]]}, "structure_after_r2SCAN": {"cell_angstrom": [10.5, 10.5, 29.0], "elements": "Si O Si O O O O Si Si Si O Si Si O O O O O Si O O O Si Si O O Si O O Si Si O Si O O O O O Si O O Si O O O O O Si Si O O O O Si Si O O O O O O Si Si O O O O Si O Si O O O Hf Hf O Hf Hf O Hf Hf O O O O O O O O O Hf Hf Hf O O O O O O O Hf Hf Hf Hf O O O O Hf O O O Hf O O Hf O O O O O Hf O O O O O Hf O O O O Hf O Hf Hf Hf Hf O O O O O Hf Tm O B O B O B O O B O O O B O Tm B O O O", "tags": "11111001000011011001110101010110000100111000010100101100000111001011101122211121121121111122211112121112121211111212221211212212111211111211122111111111111111111111", "positions_angstrom": [[6.402, 7.042, 9.618], [9.864, 7.316, 17.213], [2.244, 5.73, 11.828], [3.034, 2.75, 14.352], [7.236, 0.478, 9.842], [4.228, 0.771, 6.057], [3.615, 0.023, 8.411], [0.507, 6.938, 10.037], [8.544, 1.323, 6.172], [1.654, 8.799, 6.677], [7.317, 7.693, 6.154], [6.32, 3.353, 6.209], [7.439, 5.414, 12.105], [7.72, 3.506, 9.572], [10.498, 6.438, 8.598], [7.005, 6.452, 10.974], [10.067, 7.989, 10.79], [3.289, 8.769, 6.508], [4.272, 9.977, 7.026], [6.502, 8.62, 9.824], [1.88, 2.81, 11.756], [7.604, 6.121, 13.535], [1.027, 1.058, 5.888], [6.154, 3.173, 9.231], [3.034, 5.487, 8.074], [5.544, 2.382, 10.537], [7.544, 6.204, 6.796], [2.0, 7.596, 9.904], [8.376, 9.32, 8.037], [6.212, 2.693, 12.01], [8.654, 3.247, 10.883], [3.107, 3.1, 7.183], [0.102, 6.146, 7.018], [7.594, 2.522, 5.624], [7.888, 10.376, 5.757], [10.08, 2.614, 10.549], [9.104, 5.886, 6.489], [1.35, 9.315, 8.218], [1.906, 3.279, 13.288], [9.774, 10.425, 9.93], [0.798, 5.725, 11.091], [2.081, 4.222, 7.718], [1.308, 1.248, 7.494], [0.946, 4.78, 6.711], [2.177, 1.953, 5.11], [0.668, 2.693, 14.181], [8.712, 1.345, 7.817], [6.845, 9.777, 10.884], [7.343, 9.203, 6.757], [6.665, 4.953, 6.216], [7.8, 2.264, 11.873], [1.139, 9.95, 5.63], [5.682, 10.057, 11.944], [4.031, 5.5, 9.365], [8.544, 0.18, 8.941], [5.803, 9.532, 7.149], [6.145, 2.661, 7.687], [0.892, 7.412, 6.368], [7.179, 6.339, 8.375], [8.81, 4.661, 11.665], [1.507, 3.62, 9.134], [1.176, 2.546, 10.303], [2.012, 0.276, 8.605], [4.918, 3.121, 5.372], [3.348, 5.153, 10.801], [10.025, 1.533, 5.528], [1.725, 1.066, 9.966], [9.711, 9.502, 11.283], [5.229, 4.476, 9.132], [3.613, 2.255, 5.883], [4.785, 6.916, 9.466], [8.155, 9.412, 11.758], [1.934, 9.896, 21.671], [8.94, 8.225, 22.801], [0.201, 5.788, 21.193], [0.2, 1.253, 16.468], [8.889, 2.818, 20.487], [4.245, 9.072, 12.787], [8.95, 4.799, 21.698], [4.052, 5.056, 17.8], [5.284, 8.38, 19.198], [7.191, 6.98, 22.929], [1.809, 7.312, 15.38], [7.146, 1.41, 20.42], [5.439, 1.833, 22.375], [1.906, 1.845, 18.487], [3.451, 9.345, 19.465], [9.23, 9.186, 15.068], [2.128, 4.894, 13.207], [5.216, 9.876, 17.839], [3.682, 0.497, 22.208], [7.183, 0.497, 22.22], [5.438, 8.233, 22.795], [0.2, 9.225, 19.639], [3.658, 4.072, 19.77], [0.87, 4.171, 16.711], [1.492, 9.377, 17.529], [3.693, 9.419, 23.511], [7.321, 7.834, 15.821], [8.941, 1.829, 22.391], [0.029, 0.649, 18.38], [1.725, 2.532, 16.131], [0.455, 8.625, 15.996], [3.701, 5.792, 21.191], [3.912, 6.694, 19.212], [1.94, 1.833, 22.373], [8.414, 4.919, 17.736], [1.93, 7.326, 20.994], [4.994, 2.858, 15.102], [3.598, 1.489, 20.416], [8.944, 1.887, 18.669], [3.116, 0.79, 16.305], [1.913, 2.826, 20.473], [5.451, 4.805, 21.688], [9.068, 9.858, 17.801], [0.18, 0.495, 22.218], [5.432, 7.325, 20.989], [3.691, 6.978, 22.932], [6.237, 4.322, 12.17], [0.186, 9.415, 23.52], [1.499, 10.102, 14.931], [6.177, 6.532, 14.779], [7.18, 9.418, 23.52], [0.188, 6.623, 19.379], [1.95, 4.803, 21.69], [0.191, 6.974, 22.938], [7.18, 3.915, 20.123], [7.206, 5.789, 21.191], [0.176, 4.048, 19.776], [7.157, 9.102, 19.359], [5.309, 1.905, 18.663], [5.44, 9.898, 21.659], [3.748, 0.692, 18.338], [3.628, 3.41, 16.775], [10.35, 5.36, 17.813], [9.012, 8.221, 19.014], [5.494, 2.804, 20.512], [1.937, 8.228, 22.8], [7.208, 10.158, 15.895], [5.474, 2.143, 13.315], [0.243, 1.501, 20.427], [8.944, 7.322, 20.993], [8.934, 9.892, 21.674], [1.838, 8.084, 19.071], [7.111, 0.574, 18.115], [2.672, 7.304, 12.168], [7.26, 5.44, 18.216], [2.0, 6.421, 17.581], [7.944, 9.02, 15.573], [10.563, 10.146, 12.448], [2.57, 8.137, 11.007], [6.4, 1.769, 16.114], [5.104, 7.491, 13.531], [2.806, 10.45, 15.208], [3.808, 10.09, 14.396], [3.94, 6.485, 16.284], [3.097, 9.341, 11.157], [7.277, 0.971, 15.376], [7.33, 6.501, 19.141], [10.093, 0.754, 14.158], [2.595, 6.758, 16.323], [5.994, 5.092, 17.82], [5.617, 4.641, 15.062], [8.144, 1.359, 14.481]]}, "notes_on_the_results": {"known_limit": "Where our DFT code holds a lanthanide's 4f shell in the core, it uses pslibrary's PAW files with an added f projector. That projector was set by agreement with VASP, so a repeat in VASP isn't wholly independent. "}, "run_times": ["melt and quench of 2 cells with the learned potential PET-MAD, 64 runs (164 atoms): 2,099 to 4,952 s each on 4 vCPUs (AMD EPYC, Intel Xeon).", "r²SCAN relaxation in our DFT code, 128 runs (164 atoms): 104 to 811 s each on 16 vCPUs (AMD EPYC, Intel Xeon).", "HSE06 single point in our DFT code, 4 runs (164 atoms): 453 to 1,046 s each on 16 vCPUs (AMD EPYC, Intel Xeon)."]}